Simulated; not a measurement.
{"formula": "Ba2SrUAs4", "space_group": "P2/m", "property": "band gap", "method": {"name": "HSE06, without phonons or spin–orbit coupling", "program": "dft", "known_error": "In our tests HSE06 closed several narrow gaps, of up to 0.3 eV, and an optical one of 0.75 eV. A zero can also be false where the real crystal has a lower symmetry."}, "notes": ["The run keeps the crystal's symmetry, so it could miss a gap that needs orbitals or charges to order.", "The remaining notes are on the crystal's structure and ground state.", "A partly filled 5f shell has several states in r²SCAN, and a calculation can end in one that is up to 0.1 eV per atom above the lowest, with another gap and another ranking of the magnetic orders. In our tests, r²SCAN's volumes for metals with moments on uranium ran from 4% too small to 7% too large.", "DFT can miss strong correlation in the 5f bands of uranium, so the real states at the Fermi level may be quite different.", "r²SCAN+rVV10 can give a metal moments that are too large, or that the real one lacks, and can choose the wrong order."], "caution": "The crystal's structure or ground state is in some doubt; see the notes after the results.", "structure": {"cell": {"a": 7.607, "b": 4.445, "c": 7.812, "beta": 109.29}, "sites": [["Ba", "1a", 0, 0, 0], ["Ba", "1e", 0.5, 0.5, 0], ["Sr", "1f", 0, 0.5, 0.5], ["U", "1g", 0.5, 0, 0.5], ["As", "2m", 0.2738, 0, 0.7104], ["As", "2n", 0.2907, 0.5, 0.2977]], "relaxed_in": "r²SCAN+rVV10", "starting_structure": "a calculated one from the Alexandria database"}, "values": {"band_gap_eV": 0.0}, "ground_state": {"method": "r²SCAN+rVV10", "program": "dft", "energy_above_hull_meV_per_atom": 112, "band_gap_eV": 0.0, "band_gap_with_spin_orbit_eV": 0.0, "magnetic_order": "antiferromagnetic"}, "notes_on_the_results": {"notes": ["The remaining notes are on the crystal's structure and ground state.", "The ground state's moments on uranium are the spins alone, without the orbital moments that spin–orbit coupling brings. The real moments on uranium, and their order, may be quite different, and in many such metals they vanish.", "Spin–orbit coupling takes the ground state's largest spin moment from 1.00 to 0.62 μB."]}, "run_times": {"this_property": ["HSE06 single point with band energies (16 atoms, 32 k-points, bands at 6 k-points, spin-polarised): 35 min on 32 vCPUs (Intel Xeon).", "PBEsol+U single point, 3 runs (16 atoms, 6 k-points, spin-polarised): 10 s to 2.9 min each on 4 vCPUs, summing to 5.5 min.", "PBEsol+U search for the lowest filling of the orbitals (16 atoms, 6 k-points, spin-polarised, light settings): 2.3 min on 4 vCPUs (AMD EPYC).", "HSE06 single point (16 atoms, 32 k-points, spin-polarised): 8.0 min on 32 vCPUs (Intel Xeon).", "Together these used 23 vCPU-hours."]}}